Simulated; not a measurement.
{"formula": "ZnV2Te2O10", "space_group": "P-1", "property": "spin–orbit splittings at the band edges", "method": {"name": "r²SCAN with spin–orbit coupling", "program": "dft", "known_error": "In our tests on 11 semiconductors with no atom heavier than tellurium, r²SCAN's split-off energies were typically 5% under the measured ones (in Carrier and Wei, arXiv:cond-mat/0403409), while its gaps are usually too narrow, and its spin splittings have had only one test against measurement (Sakano et al., arXiv:1205.3005)."}, "notes": ["The bands, and so the gap, were made self-consistent with spin–orbit coupling, with no atom moved.", "The crystal has an inversion, which with time reversal keeps every level twofold, so no band's spins are split.", "Coordinates of k are in the reciprocal axes of the conventional cell.", "The remaining notes are on the crystal's structure and ground state.", "In our tests on thirteen oxides of pentavalent V, the gap in r²SCAN was from 13% narrower than the measured one to 30% wider, and more often wider."], "structure": {"cell": {"a": 4.814, "b": 6.38, "c": 6.542, "alpha": 84.9, "beta": 70.12, "gamma": 72.94}, "sites": [["Zn", "1a", 0, 0, 0], ["V", "2i", 0.3583, 0.8874, 0.3679], ["Te", "2i", 0.2827, 0.4075, 0.2209], ["O", "2i", 0.0471, 0.0265, 0.2917], ["O", "2i", 0.2819, 0.6172, 0.4107], ["O", "2i", 0.2975, 0.6652, 0.9587], ["O", "2i", 0.3493, 0.157, 0.8604], ["O", "2i", 0.4065, 0.1749, 0.4238]], "relaxed_in": "r²SCAN", "starting_structure": "a calculated one from the Open Quantum Materials Database"}, "values": {"r²SCAN_gap_without_the_coupling_eV": 2.17, "r²SCAN_gap_with_the_coupling_eV": 2.16, "valence_top_at": "zone-boundary point k = (0.5, 0, 0)", "conduction_bottom_at": "near k = (0.44, 0.49, −0.01)", "valence_spin_splitting_meV": 0, "valence_spin_splitting_coefficient_α_eV_Å": 0, "conduction_spin_splitting_meV": 0, "conduction_spin_splitting_coefficient_α_eV_Å": 0}, "ground_state": {"method": "r²SCAN", "program": "dft", "energy_above_hull_meV_per_atom": 0, "magnetic_order": "none"}, "notes_on_the_results": {"notes": ["Without the coupling, neither edge is a threefold level that lies clear of the other bands, so no split-off energy is given."]}, "run_times": {"this_property": ["r²SCAN+SOC single point with band energies (15 atoms, 60 k-points, with a search for the band edges over many further k-points): 17 s on 16 vCPUs (AMD EPYC)."]}}